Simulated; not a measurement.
{"material": "amorphous Hf₇₃Si₁₅Bi₁₂ oxide", "family": "optical oxide films and glasses", "design": {"base": "Hf", "second": "Bi", "second_percent": 12, "third": "Si", "third_percent": 15, "fourth": null, "fourth_percent": 0}, "nominal_atomic_percent": {"Bi": 4.08, "Hf": 24.83, "O": 65.99, "Si": 5.1}, "method": "One cell of this glass, which learned potentials quenched from the melt and DFT then relaxed. One cell's values scatter about the glass's. Springs kept the hot anions from pairing. So fast a quench leaves more disorder than a real glass has, and the composition may really crystallise or unmix. VASP then calculated the cells in r²SCAN+rVV10 at one k-point, without spin. A cell counts as relaxed if no force is over 0.15 eV/Å. A learned potential proposes how the ions follow a strain or a field, and directions in which it slides are pinned. That can leave one cell's modulus a fifth too high. The moduli are Voigt's averages, an upper bound. Neighbours are counted within 1.32 times the cation's usual distance to its three nearest anions, and their means are over the cations. The mean bond length averages each kind of bond's median. The formation energy is from the elements' crystals and molecules, whose runs had their own cutoff and k-meshes, with no correction. The electrons' responses are plain r²SCAN's. The spectrum is of independent electrons on a finer mesh, with the empty bands raised by HSE06's shift. Tauc's line is fitted where α is 30,000 to 200,000 per cm, and no gap is given where it ends well below the cells' lowest transitions. The index is at 633 nm, from ε∞ in a finite field, with that spectrum's dispersion.", "check_against_measurements": {"summary": "Against measurements on dense films and bulk glasses of oxides and oxynitrides, this method's mean error, and its root-mean-square error in a change, were: density 1% low and 5% (45 cases); Young's modulus 18% low and 21% (29 cases); index 1% high and 3% (34 cases); dielectric constant κ 3% low and 37% (76 cases); Tauc gap 13% low and 23% (31 cases, and 1 with no value). Over amorphous materials of all sorts, they were 1% high and 2% for 50 bond lengths, and 1% high and 13% for 53 coordination numbers. No formation energy or thermal conductivity was compared.", "properties": {"density": {"bar": "met", "least_change_taken_as_resolved": "12%"}, "Young's modulus": {"bar": "missed, with an error in a change of 21% (23% among films), against a bar of 11% and 64% for predicting no change", "least_change_taken_as_resolved": "26%"}, "refractive index": {"bar": "missed, with an error in a change of 4.1% among films, against a bar of 3.5% and 19% for predicting no change", "least_change_taken_as_resolved": "7%"}, "dielectric constant κ": {"bar": "missed, with an error in a change of 37% (45% among films), against a bar of 15% and 90% for predicting no change", "least_change_taken_as_resolved": "57%"}, "Tauc gap": {"bar": "missed, with an error in a change of 23%, against a bar of 9% and 39% for predicting no change", "least_change_taken_as_resolved": "26%"}, "mean bond length": {"bar": "missed, with an error in a change of 2.7% among films, against a bar of 2% and 22% for predicting no change", "least_change_taken_as_resolved": "4%"}, "mean coordination number": {"bar": "missed, with an error in a change of 13% (15% among films), against a bar of 10% and 69% for predicting no change", "least_change_taken_as_resolved": "17%"}}}, "atoms_in_the_cell": {"Bi": 4, "Hf": 25, "O": 66, "Si": 5}, "density_g_per_cm3": 8.272, "youngs_modulus_gpa": 129.953, "mean_coordination": 5.824, "mean_bond_length_angstrom": 2.081, "formation_energy_ev_per_atom": -3.364, "bulk_modulus_gpa": 111.335, "shear_modulus_gpa": 49.773, "failures": [], "structure_from_the_learned_potential": {"cubic_cell_side_angstrom": 10.949, "positions_angstrom": {"Bi": [[8.354, 5.086, 2.179], [5.724, 9.953, 8.766], [2.466, 6.162, 3.383], [6.605, 4.878, 5.672]], "Hf": [[6.407, 5.139, 9.921], [1.264, 9.225, 5.059], [0.042, 3.296, 3.64], [3.294, 0.215, 10.571], [3.374, 7.488, 10.934], [9.572, 4.91, 8.116], [9.575, 8.952, 1.933], [3.815, 7.766, 6.357], [5.467, 3.419, 2.59], [0.973, 7.022, 8.2], [0.361, 1.617, 6.505], [2.675, 3.412, 1.267], [9.309, 10.693, 4.583], [9.903, 6.745, 4.946], [8.764, 7.536, 10.197], [6.506, 1.988, 0.035], [7.039, 8.269, 4.744], [0.589, 5.856, 0.463], [6.227, 7.708, 1.473], [7.688, 2.218, 7.625], [1.219, 0.426, 2.545], [4.134, 9.848, 3.217], [9.041, 10.001, 7.636], [1.818, 3.559, 9.227], [10.257, 1.898, 10.366]], "O": [[4.473, 2.377, 1.136], [4.266, 8.298, 1.681], [8.828, 10.895, 2.499], [1.637, 0.003, 6.708], [3.854, 5.7, 6.054], [0.478, 3.347, 5.571], [6.199, 2.064, 6.282], [3.656, 1.426, 6.151], [5.46, 5.362, 8.141], [3.356, 8.28, 4.438], [9.882, 5.059, 3.945], [3.191, 6.658, 8.256], [7.495, 6.386, 0.288], [7.93, 6.539, 5.401], [3.984, 9.16, 10.092], [4.026, 9.757, 6.855], [10.429, 9.59, 5.954], [10.94, 1.118, 4.326], [7.981, 5.862, 8.886], [8.424, 1.642, 0.02], [3.931, 4.684, 2.281], [6.965, 6.665, 2.939], [7.471, 0.328, 8.281], [1.719, 2.373, 2.77], [5.75, 7.802, 6.133], [9.98, 6.942, 1.429], [9.284, 3.029, 8.764], [0.774, 4.97, 8.208], [5.102, 6.512, 10.827], [2.408, 10.573, 4.097], [3.342, 3.869, 8.04], [1.043, 4.709, 2.305], [5.117, 0.295, 4.307], [10.108, 0.081, 9.215], [8.132, 1.347, 4.383], [3.711, 0.567, 8.584], [1.603, 10.229, 10.017], [8.279, 4.042, 6.689], [7.821, 8.784, 0.848], [2.458, 4.882, 10.792], [7.881, 9.76, 5.86], [3.024, 10.779, 1.655], [6.085, 9.061, 3.174], [9.371, 2.695, 2.507], [10.278, 9.064, 0.027], [2.424, 2.112, 10.609], [0.176, 0.821, 0.901], [4.723, 2.899, 4.319], [0.155, 3.75, 10.79], [1.773, 8.096, 6.674], [6.581, 3.054, 9.222], [0.735, 7.391, 4.286], [7.965, 8.725, 8.81], [7.063, 4.147, 3.655], [8.989, 8.418, 3.869], [9.413, 0.998, 6.682], [10.26, 6.244, 9.736], [5.469, 0.32, 10.504], [10.703, 8.755, 8.522], [1.492, 7.296, 10.133], [0.112, 9.74, 3.183], [6.547, 4.013, 0.753], [10.275, 6.501, 6.878], [2.002, 7.029, 1.544], [0.732, 2.104, 8.415], [6.809, 1.767, 2.124]], "Si": [[3.217, 0.199, 7.092], [0.108, 9.803, 9.757], [8.262, 1.499, 2.782], [3.933, 5.291, 7.635], [4.996, 1.612, 5.252]]}}, "structure_relaxed_by_dft": {"cubic_cell_side_angstrom": 10.925, "positions_angstrom": {"Bi": [[8.341, 5.064, 2.151], [5.708, 9.895, 8.748], [2.454, 6.155, 3.408], [6.581, 4.836, 5.657]], "Hf": [[6.4, 5.13, 9.883], [1.259, 9.22, 5.055], [0.048, 3.29, 3.65], [3.301, 0.23, 10.557], [3.355, 7.447, 10.923], [9.566, 4.893, 8.1], [9.552, 8.957, 1.922], [3.804, 7.747, 6.345], [5.451, 3.422, 2.574], [0.97, 7.004, 8.177], [0.362, 1.614, 6.487], [2.657, 3.42, 1.268], [9.278, 10.67, 4.577], [9.869, 6.733, 4.934], [8.757, 7.522, 10.177], [6.488, 1.984, 0.027], [7.016, 8.242, 4.72], [0.58, 5.856, 0.461], [6.207, 7.687, 1.459], [7.688, 2.21, 7.604], [1.231, 0.426, 2.55], [4.13, 9.822, 3.204], [9.015, 9.977, 7.621], [1.828, 3.551, 9.201], [10.245, 1.893, 10.349]], "O": [[4.462, 2.37, 1.111], [4.243, 8.257, 1.695], [8.795, 10.872, 2.495], [1.633, 10.92, 6.696], [3.845, 5.677, 6.009], [0.485, 3.362, 5.585], [6.182, 2.098, 6.261], [3.641, 1.431, 6.144], [5.46, 5.361, 8.096], [3.345, 8.256, 4.427], [9.865, 5.048, 3.938], [3.179, 6.626, 8.223], [7.479, 6.373, 0.29], [7.907, 6.523, 5.397], [3.975, 9.131, 10.084], [4.017, 9.732, 6.846], [10.401, 9.577, 5.952], [10.924, 1.124, 4.338], [7.977, 5.855, 8.865], [8.412, 1.652, 0.04], [3.916, 4.695, 2.273], [6.921, 6.635, 2.94], [7.442, 0.327, 8.264], [1.715, 2.368, 2.77], [5.738, 7.795, 6.125], [9.945, 6.934, 1.406], [9.266, 3.012, 8.757], [0.782, 4.954, 8.191], [5.095, 6.488, 10.793], [2.413, 10.557, 4.095], [3.353, 3.84, 8.009], [1.034, 4.696, 2.298], [5.114, 0.286, 4.314], [10.083, 0.084, 9.198], [8.11, 1.355, 4.379], [3.707, 0.58, 8.576], [1.616, 10.221, 9.968], [8.289, 4.022, 6.664], [7.81, 8.765, 0.847], [2.459, 4.889, 10.758], [7.859, 9.725, 5.849], [3.026, 10.747, 1.654], [6.082, 9.052, 3.139], [9.374, 2.673, 2.511], [10.273, 9.042, 0.029], [2.398, 2.115, 10.6], [0.178, 0.786, 0.901], [4.688, 2.895, 4.294], [0.159, 3.757, 10.775], [1.769, 8.086, 6.662], [6.568, 3.055, 9.199], [0.731, 7.376, 4.278], [7.93, 8.709, 8.8], [7.059, 4.117, 3.634], [8.966, 8.391, 3.856], [9.385, 0.998, 6.674], [10.247, 6.221, 9.71], [5.461, 0.303, 10.493], [10.665, 8.731, 8.503], [1.482, 7.3, 10.105], [0.095, 9.737, 3.206], [6.524, 4.012, 0.742], [10.255, 6.48, 6.861], [1.98, 7.023, 1.547], [0.734, 2.095, 8.397], [6.783, 1.771, 2.117]], "Si": [[3.211, 0.202, 7.087], [0.12, 9.786, 9.731], [8.237, 1.5, 2.774], [3.93, 5.266, 7.594], [4.98, 1.619, 5.239]]}}, "run_times": ["melt and quench on the learned potential PET-MAD-S 1.6 (with VASP's single points, to correct its pressure), 6 runs (97 to 100 atoms): 5,020 to 6,622 s each on 4 vCPUs (AMD EPYC, Intel Xeon).", "r²SCAN+rVV10 relaxation in VASP, 6 runs (97 to 100 atoms): 252 to 493 s each on 16 vCPUs (AMD EPYC, Intel Xeon).", "r²SCAN response to a field in VASP, 4 runs (97 to 100 atoms): 847 to 1,348 s each on 16 vCPUs (Intel Xeon).", "r²SCAN response to a field in VASP (again, by damped steps, as the Born charges had missed their sum rule), 4 runs (97 to 100 atoms): 1,319 to 1,554 s each on 16 vCPUs (AMD EPYC).", "r²SCAN+rVV10 force constants in VASP, 4 runs (97 to 100 atoms): 418 to 535 s each on 16 vCPUs (AMD EPYC, Intel Xeon).", "r²SCAN+rVV10 elastic constants in VASP, 6 runs (97 to 100 atoms): 749 to 1,390 s each on 16 vCPUs (AMD EPYC, Intel Xeon).", "HSE06 levels in VASP, 4 runs (97 to 100 atoms): 172 to 253 s each on 16 vCPUs (Intel Xeon).", "r²SCAN optical spectrum in VASP, 4 runs (97 to 100 atoms): 739 to 940 s each on 16 vCPUs (AMD EPYC, Intel Xeon)."]}